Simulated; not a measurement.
{"subject": "Diffusion of one Mo adatom on Al(111) with Mo in a quarter of its top layer", "series": ["Adatoms on Al(111) with Mo in a quarter of its top layer, in which the adatom changes", "Mo adatoms on Al(111), with a solute in a quarter of its top layer, in which the solute changes"], "substrate": "The cell has Al₆₀Mo₄ and one adatom, in 11.35 × 11.35 Å at 60°, and is 22.5 Å high. It was cut from the fcc crystal (a = 4.014 Å in PBEsol), with close-packed rows along x, and its lowest 32 atoms are held. The added element's arrangement is a chosen model, p(2×2), and wasn't compared with others, such as mixed, clustered or misfitted ones. The clean slab was relaxed in each semilocal method, also from one random shake, which found nothing lower by over 0.02 eV. No other reconstruction was tried, whatever the real face does.", "method": {"PBEsol": "Plane-wave PAW in the DFT code, with a cutoff of 420 eV (the middle of a smooth one), 3 × 3 k-points centred on Γ, Gaussian smearing of 0.15 eV extrapolated to zero, and a dipole correction. Spin is collinear, with a free moment. Each site and saddle is converged to 0.03 eV/Å on DFT's own forces, and each saddle's DFT curvature along its path is negative or nearly zero, unless a doubt says otherwise. Forces had an SCF tolerance of 1e-6 eV an atom, which is looser than the default. Each energy had the default, and the program's search for lower electronic states. In a magnetic slab that search keeps the order of the slab's moments.", "r²SCAN+rVV10": "Converged in the same way at its own lattice constant (-0.6%), with a cutoff of 450 eV. PBEsol's points didn't give its barriers, so it had a search of its own, from those paths.", "RPBE": "Converged in the same way at its own lattice constant (+1.3%), with a cutoff of 420 eV. Its points began at PBEsol's, and it had no search of its own for other sites or paths.", "search": "The learned potential PET-MAD-S v1.6.0, corrected to this case's 28 PBEsol points, proposed the structures. From 9 unlike places it found 2 sites and traced 1 path between sites, and 2 exchanges with one surface atom, of which DFT followed the lowest if it came within about 0.6 eV of the hops. Every energy here is DFT's, but which sites a saddle joins, and the stability of each point in other directions, rest on that corrected potential.", "left_out": "The energies have no zero-point or thermal part, and no spin–orbit coupling. The cell is neutral, and the surface has no defects but those named."}, "known_errors": ["No measurement on a strained, capped, alloyed or partly covered metal was compared. Against 87 measured barriers on flat faces, mostly of metals, r²SCAN+rVV10's median error is 26% (0.08 eV), more often too high than too low, which misses our mark of 20%. Between cases that share an adatom or a substrate and differ by over 0.1 eV, it has the right order in 169 of 186 pairs, with a mean error of 47% of the mean difference. The measurements have errors too, and those of different laboratories sometimes differ severalfold. On the 67 that all three have, the median errors are 25% in r²SCAN+rVV10, 26% in PBEsol and 19% in RPBE.", "Against 26 measured adsorption energies of metal atoms, nearly all on metals, r²SCAN+rVV10's median error is 26% (0.53 eV; always guessing the measured median gives 15%), and it binds too strongly in 21. That misses our mark of 10%.", "A harder search from other starts, begun on another potential, was made for 24 random cases of this sort. It changed none of 31 barriers by over 0.03 eV, and 2 more had a value in only one of the searches. Rearranged structures are only met by chance, and it met one over 0.1 eV below the usual search's lowest in 1 of those cases. In one its lowest site was 1.6 eV (20%) higher.", "In 15 random cases on flat metals, two more layers with a finer k-mesh and more vacuum changed barriers by a mean of 0.01 eV (2% of their mean size) and at most 0.03 eV, and adsorption energies by a mean of 0.04 eV (1% or less of their mean size) and at most 0.14 eV. In 1 case the larger cell gave no barrier. In one more the two cells' lowest sites were unlike structures, 2.8 eV apart.", "In 11 random cases on flat metals, a wider cell changed barriers by a mean of 0.01 eV (3% of their mean size) and at most 0.07 eV, and adsorption energies by a mean of 0.04 eV (1% of their mean size) and at most 0.11 eV. In one more the two cells' lowest sites were unlike structures, 1.1 eV apart."], "meanings": "An adsorption energy is from the clean slab and the free atom, and is negative where the atom binds. A barrier for hopping is the highest saddle on the lowest route that was found from the adatom's lowest site to a copy of it, less that site's energy. A structure counts as rearranged, and not as a site, if an atom of the slab has left its place, or if the adatom lies over 2 Å below where it would touch the slab from above (by covalent radii). In an exchange the adatom takes a surface atom's place, and that atom becomes the adatom. Its barrier also counts from the lowest site.", "doubts": ["Some of these results are doubtful; see the notes after them."], "energies_eV": {"barrier for hopping, in the easiest direction": {"PBEsol": 2.41, "r²SCAN+rVV10": 1.4, "RPBE": 1.934}, "barrier for exchange with a surface atom": {"PBEsol": 0.562, "r²SCAN+rVV10": 0.587, "RPBE": 0.618}, "adsorption energy": {"PBEsol": -5.001, "r²SCAN+rVV10": -3.469, "RPBE": -3.806}, "energy after an exchange, from the adatom's lowest site": {"PBEsol": -1.425}}, "agreement_between_methods": ["The barrier for hopping spans 1.010 eV among these 3 methods, or 53% of their mean size.", "The adsorption energy spans 1.532 eV among these 3 methods, or 37% of their mean size.", "Of the easiest hop and exchange, exchange is lower in PBEsol, r²SCAN+rVV10 and RPBE.", "They agree on the sign of each energy that more than one of them gives."], "rates_per_second": {"about": "At 25, 100, 250 and 400 °C, for crossing one copy of that saddle from the site that its barrier counts from, by transition-state theory with no tunnelling or recrossing. Every method takes PBEsol's prefactors, which treat the adatom alone, on a held slab, as a quantum harmonic oscillator. The prefactors haven't been checked against measurements, and an error of 0.1 eV in a barrier changes a rate 49-fold at 25 °C and 5.6-fold at 400 °C.", "hopping, in the easiest direction": {"prefactor": "8.9e12, 8.7e12, 8.6e12, 8.5e12 (from vibrations of 3.4, 4.4 and 6.2 THz at the site, and 2.8 and 3.9 THz across the saddle)", "PBEsol": "1.6e-28, 2.5e-20, 5.2e-11, 7.7e-6", "r²SCAN+rVV10": "1.9e-11, 1.1e-6, 2.8e-1, 2.8e2", "RPBE": "1.8e-20, 6.6e-14, 2.0e-6, 2.8e-2", "fastest_over_slowest": "1.2e17, 4.4e13, 5.4e9, 3.6e7"}, "exchange with a surface atom": {"prefactor": "8.9e12, 8.7e12, 8.6e12, 8.5e12 (assumed to be that for hopping in the easiest direction, so these rates may be tenfold off or more)", "PBEsol": "2.8e3, 2.2e5, 3.3e7, 5.3e8", "r²SCAN+rVV10": "1.1e3, 1.0e5, 1.9e7, 3.4e8", "RPBE": "3.2e2, 3.9e4, 9.6e6, 2.0e8", "fastest_over_slowest": "8.8, 5.7, 3.5, 2.6"}}, "routes_in_PBEsol": {"barrier for hopping, in the easiest direction": "Routes of this height span the whole plane. On the corrected potential one of them has 2 moves, of 3.1 and 3.1 Å, and advances by (-2.8, 4.9) Å.", "barrier for exchange with a surface atom": "On the corrected potential the Al atom that is pushed out ends 3.7 Å from where the adatom was."}, "sites_and_saddles_in_PBEsol": {"lowest site": {"nearest_neighbours_A": "1 Mo at 2.26", "height_over_the_clean_slab's_outermost_atom_A": 0.97, "most_displaced_atom_of_the_slab": "Mo, by 0.92 Å, with its neighbours 1 Mo at 2.26 Å", "adatom's_Bader_charge_e": -1.13, "adatom's_Hirshfeld_moment_muB": 0.0, "change_in_the_work_function_eV": -0.13, "atoms_around_the_adatom_A": "Mo 0.00 0.00 0.00; Mo -1.48 0.85 -1.48; Al 2.39 0.43 -0.77; Al 0.82 -2.28 -0.77; Al 0.57 -0.33 -2.79; Al 0.61 2.72 -0.94; Al -2.05 -1.90 -0.94; Al -2.35 3.15 -0.74; Al -3.90 0.46 -0.74; Al -0.61 2.18 -3.46; Al -2.19 -0.56 -3.46"}, "saddle of the hop": {"energy_over_the_lowest_site_eV": 2.41, "place": "0.2 Å from an hcp hollow (above an atom of the second layer)", "nearest_neighbours_A": "2 Al at 2.54, 1 Al at 2.60", "height_over_the_clean_slab's_outermost_atom_A": 1.9, "most_displaced_atom_of_the_slab": "Al, by 0.11 Å", "adatom's_Bader_charge_e": -0.99, "adatom's_Hirshfeld_moment_muB": 3.1, "cell's_moment_muB": 3.42, "change_in_the_work_function_eV": -0.36, "adatom's_rough_share_of_the_motion_along_the_path": 0.69, "atoms_around_the_adatom_A": "Mo 0.00 0.00 0.00; Al 0.22 -1.59 -1.96; Al -1.27 0.99 -1.96; Al 1.60 0.93 -1.82; Mo -2.64 -1.52 -2.18; Mo 3.07 -1.55 -2.21; Mo 0.19 3.44 -2.21"}, "saddle of the exchange": {"energy_over_the_lowest_site_eV": 0.562, "nearest_neighbours_A": "1 Mo at 2.27", "height_over_the_clean_slab's_outermost_atom_A": 0.52, "most_displaced_atom_of_the_slab": "Mo, by 1.46 Å, with its neighbours 1 Mo at 2.27 Å", "adatom's_Bader_charge_e": -1.05, "adatom's_Hirshfeld_moment_muB": 0.0, "change_in_the_work_function_eV": -0.04, "adatom's_rough_share_of_the_motion_along_the_path": 0.29, "atoms_around_the_adatom_A": "Mo 0.00 0.00 0.00; Mo 1.26 1.53 -1.09; Al -1.22 -2.20 -0.37; Al -1.01 -0.21 -2.47; Al -2.63 0.49 -0.28; Al 1.74 -2.09 -0.32; Al -1.02 2.93 -0.52; Al 1.73 -0.39 -2.82; Al 3.43 0.41 -0.31; Al 0.07 2.29 -3.11; Al 0.25 -2.73 -2.88; Al 1.91 3.54 0.32"}, "end of the exchange": {"energy_over_the_lowest_site_eV": -1.425, "nearest_neighbours_A": "1 Al at 2.54, 1 Al at 2.61, 1 Mo at 2.64, 1 Al at 2.66, 1 Al at 2.69, 1 Al at 2.72, 1 Al at 2.73", "height_over_the_clean_slab's_outermost_atom_A": -0.27, "most_displaced_atom_of_the_slab": "Al, by 2.18 Å, with its neighbours 1 Mo at 2.52, 1 Mo at 2.54 Å", "place": "in the place of the atom that it pushed out", "adatom's_Bader_charge_e": -1.64, "adatom's_Hirshfeld_moment_muB": 0.0, "change_in_the_work_function_eV": -0.02, "atoms_around_the_adatom_A": "Mo 0.00 0.00 0.00; Al -0.87 -1.52 1.85; Al -0.17 1.49 -2.13; Mo 1.36 2.26 -0.05; Al 1.26 -0.99 -2.12; Al 2.66 -0.25 0.32; Al -1.56 2.21 0.28; Al -1.52 -1.05 -2.01; Al 1.21 -2.55 0.20; Al -2.86 -0.22 0.23; Mo -1.67 -2.97 -0.05; Al 2.71 1.43 -2.11; Al -2.99 1.44 -2.09; Al -0.13 -3.49 -2.11"}}, "in_the_other_searches": {"r²SCAN+rVV10": {"lowest site": {"nearest_neighbours_A": "1 Mo at 2.26", "size_of_the_adatom's_moment_muB": 0.83}, "saddle of the easiest hop": {"place": "a bridge", "nearest_neighbours_A": "2 Al at 2.62, 1 Al at 2.99, 1 Mo at 3.30", "size_of_the_adatom's_moment_muB": 4.09}}}, "clean_surface": {"work_function_eV": {"PBEsol": 4.23, "r²SCAN+rVV10": 4.25, "RPBE": 4.04}, "top_layer's_d_band_centre_from_the_Fermi_level_eV": {"PBEsol": {"Mo": -0.06}}, "largest_Hirshfeld_moment_of_an_atom_muB": {"PBEsol": 0.0, "r²SCAN+rVV10": 0.5, "RPBE": 0.0}}, "free_atom": {"moment_muB": {"PBEsol": 6.0, "r²SCAN+rVV10": 6.0, "RPBE": 6.0}}, "notes_on_the_results": {"doubts": ["The separate search in r²SCAN+rVV10 gave a lower barrier for hopping in the easiest direction. Its saddle isn't quite PBEsol's, so the difference may be a missed path's, and not the functional's.", "At the lowest site one of the slab's atoms has moved by 0.9 Å, so the adatom is partly embedded or the surface has buckled under it.", "The clean slab is magnetic in r²SCAN+rVV10 (up to 0.50 μB on an atom), but not in PBEsol and RPBE. That magnetism may be an error of the functional, which its values then carry."]}, "run_times": ["r²SCAN+rVV10 relaxation of a bulk metal in the DFT code (1 atoms): 7 s on 8 vCPUs (AMD EPYC).", "r²SCAN+rVV10 relaxation of a clean slab (64 atoms): 307 s on 16 vCPUs (AMD EPYC).", "PBEsol relaxation of a bulk metal in the DFT code (1 atoms): 5 s on 8 vCPUs (AMD EPYC).", "PBEsol relaxation of a clean slab, 2 runs (64 atoms): 10 to 16 s each on one H100.", "search for sites and paths on the learned potential PET-MAD-S v1.6.0 (65 atoms): 336 s on 8 vCPUs (AMD EPYC).", "PBEsol single points that steer the search in the DFT code, 8 runs (65 atoms): 9 to 18 s each on one H100.", "search for sites and paths on the learned potential PET-MAD-S v1.6.0, corrected to the DFT points so far, 4 runs (65 atoms): 155 to 478 s each on 8 vCPUs (AMD EPYC, Intel Xeon).", "PBEsol points that settle a minimum, and its search for lower states, in the DFT code, 3 runs (65 atoms): 26 to 30 s each on one H100.", "PBEsol points that settle a saddle, and its search for lower states, in the DFT code, 2 runs (65 atoms): 36 to 51 s each on one H100.", "PBEsol single point of a clean slab, with the search for lower states, in the DFT code (64 atoms): 19 s on one H100.", "PBEsol states of a free atom in the DFT code (1 atoms): 10 s on 8 vCPUs (AMD EPYC).", "PBEsol single points for the adatom's vibrations in the DFT code, 2 runs (65 atoms): 17 to 22 s each on one H100.", "r²SCAN+rVV10 single point of a clean slab, with the search for lower states, in the DFT code (64 atoms): 26 s on one H100.", "r²SCAN+rVV10 states of a free atom in the DFT code (1 atoms): 25 s on 8 vCPUs (AMD EPYC).", "r²SCAN+rVV10 points that settle a minimum, and its search for lower states, in the DFT code, 3 runs (65 atoms): 36 to 46 s each on one H100.", "r²SCAN+rVV10 points that settle a saddle, and its search for lower states, in the DFT code, 3 runs (65 atoms): 46 to 79 s each on one H100.", "search for sites and paths on the learned potential PET-OMat-S v1.0.0, corrected to the DFT points so far, 4 runs (65 atoms): 111 to 191 s each on 8 vCPUs (AMD EPYC, Intel Xeon).", "r²SCAN+rVV10 single points that steer the search in the DFT code, 5 runs (65 atoms): 15 to 22 s each on one H100.", "RPBE relaxation of a bulk metal in the DFT code (1 atoms): 6 s on 8 vCPUs (AMD EPYC).", "RPBE relaxation of a clean slab, 2 runs (64 atoms): 21 to 25 s each on one H100.", "RPBE single point of a clean slab, with the search for lower states, in the DFT code (64 atoms): 15 s on one H100.", "RPBE states of a free atom in the DFT code (1 atoms): 9 s on 8 vCPUs (AMD EPYC).", "RPBE points that settle a minimum, and its search for lower states, in the DFT code (65 atoms): 26 s on one H100.", "RPBE points that settle a saddle, and its search for lower states, in the DFT code, 2 runs (65 atoms): 39 to 45 s each on one H100."]}